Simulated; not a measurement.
{"material": "amorphous Zn₇₀Si₁₆In₁₄ oxide", "family": "amorphous oxide semiconductors", "design": {"base": "Zn", "second": "Si", "second_percent": 16, "third": "In", "third_percent": 14, "fourth": null, "fourth_percent": 0}, "nominal_atomic_percent": {"In": 6.28, "O": 55.16, "Si": 7.17, "Zn": 31.39}, "method": "One cell of this glass, which learned potentials quenched from the melt and DFT then relaxed. One cell's values scatter about the glass's. Springs kept the hot anions from pairing. So fast a quench leaves more disorder than a real glass has, and the composition may really crystallise or unmix. VASP then calculated the cells in r²SCAN+rVV10 at one k-point, without spin. A cell counts as relaxed if no force is over 0.15 eV/Å. A learned potential proposes how the ions follow a strain or a field, and directions in which it slides are pinned. That can leave one cell's modulus a fifth too high. The moduli are Voigt's averages, an upper bound. Neighbours are counted within 1.32 times the cation's usual distance to its three nearest anions, and their means are over the cations. The mean bond length averages each kind of bond's median. The formation energy is from the elements' crystals and molecules, whose runs had their own cutoff and k-meshes, with no correction. The electrons' responses are plain r²SCAN's. The spectrum is of independent electrons on a finer mesh, with the empty bands raised by HSE06's shift. Tauc's line is fitted where α is 30,000 to 200,000 per cm, and no gap is given where it ends well below the cells' lowest transitions. The index is at 633 nm, from ε∞ in a finite field, with that spectrum's dispersion.", "check_against_measurements": {"summary": "Against measurements on dense films and bulk glasses of oxides and oxynitrides, this method's mean error, and its root-mean-square error in a change, were: density 1% low and 5% (45 cases); Young's modulus 18% low and 21% (29 cases); index 1% high and 3% (34 cases); dielectric constant κ 3% low and 37% (76 cases); Tauc gap 13% low and 23% (31 cases, and 1 with no value). Over amorphous materials of all sorts, they were 1% high and 2% for 50 bond lengths, and 1% high and 13% for 53 coordination numbers. No formation energy or thermal conductivity was compared.", "properties": {"density": {"bar": "met", "least_change_taken_as_resolved": "12%"}, "Young's modulus": {"bar": "missed, with an error in a change of 21% (23% among films), against a bar of 11% and 64% for predicting no change", "least_change_taken_as_resolved": "26%"}, "refractive index": {"bar": "missed, with an error in a change of 4.1% among films, against a bar of 3.5% and 19% for predicting no change", "least_change_taken_as_resolved": "7%"}, "dielectric constant κ": {"bar": "missed, with an error in a change of 37% (45% among films), against a bar of 15% and 90% for predicting no change", "least_change_taken_as_resolved": "57%"}, "mean bond length": {"bar": "missed, with an error in a change of 2.7% among films, against a bar of 2% and 22% for predicting no change", "least_change_taken_as_resolved": "4%"}, "mean coordination number": {"bar": "missed, with an error in a change of 13% (15% among films), against a bar of 10% and 69% for predicting no change", "least_change_taken_as_resolved": "17%"}}}, "atoms_in_the_cell": {"In": 6, "O": 53, "Si": 7, "Zn": 30}, "density_g_per_cm3": 5.211, "youngs_modulus_gpa": 84.306, "mean_coordination": 4.372, "mean_bond_length_angstrom": 1.964, "formation_energy_ev_per_atom": -1.884, "bulk_modulus_gpa": 87.941, "shear_modulus_gpa": 31.452, "failures": [], "structure_from_the_learned_potential": {"cubic_cell_side_angstrom": 10.621, "positions_angstrom": {"In": [[7.019, 0.422, 1.558], [5.01, 0.073, 9.201], [3.507, 5.531, 10.288], [10.021, 0.97, 6.149], [7.737, 1.289, 8.391], [10.591, 5.042, 0.53]], "O": [[8.27, 4.39, 4.746], [3.676, 4.287, 1.322], [0.884, 1.464, 9.709], [5.336, 3.92, 3.557], [9.088, 6.011, 1.845], [9.223, 8.943, 10.2], [5.335, 8.758, 5.54], [1.533, 5.63, 1.649], [3.713, 9.563, 2.332], [3.354, 10.44, 10.503], [7.568, 6.546, 9.683], [7.907, 1.645, 3.035], [0.931, 10.009, 6.327], [6.826, 7.348, 7.046], [8.849, 9.786, 5.571], [5.861, 1.945, 8.907], [6.31, 9.722, 3.009], [1.862, 4.737, 9.25], [3.234, 6.26, 3.265], [0.982, 9.119, 9.145], [6.096, 9.566, 0.183], [2.64, 8.452, 5.092], [1.265, 2.184, 7.082], [0.83, 10.014, 3.778], [8.176, 1.181, 10.558], [7.4, 7.326, 4.471], [2.415, 3.787, 3.636], [10.457, 0.474, 1.611], [10.345, 3.168, 1.508], [9.59, 7.901, 7.707], [0.801, 8.54, 1.579], [8.344, 2.296, 6.483], [0.226, 2.191, 4.579], [7.214, 4.436, 7.365], [9.819, 4.563, 6.862], [7.044, 3.832, 1.273], [2.291, 5.104, 5.962], [2.513, 1.312, 1.996], [9.548, 0.364, 8.12], [10.481, 6.718, 9.805], [5.019, 1.248, 1.431], [9.59, 3.987, 9.616], [5.947, 6.683, 1.781], [4.688, 5.048, 8.654], [3.551, 7.455, 0.418], [4.42, 2.857, 6.307], [3.461, 10.506, 7.717], [5.178, 6.076, 5.304], [6.804, 9.933, 8.302], [9.151, 9.115, 2.586], [3.298, 7.491, 8.144], [2.988, 0.447, 4.848], [10.596, 6.969, 4.646]], "Si": [[1.872, 9.862, 5.007], [3.653, 0.319, 1.41], [6.175, 7.317, 5.561], [0.034, 9.706, 2.401], [2.691, 4.882, 2.502], [10.287, 8.189, 9.154], [8.385, 3.945, 6.332]], "Zn": [[8.985, 6.137, 3.919], [6.285, 6.02, 8.305], [5.233, 3.185, 1.691], [7.933, 9.01, 7.092], [8.56, 3.015, 0.423], [1.864, 6.621, 4.814], [9.915, 0.294, 10.155], [7.842, 9.236, 4.015], [7.164, 3.334, 3.515], [2.778, 5.68, 7.699], [1.48, 0.236, 8.292], [5.393, 5.878, 3.343], [7.298, 8.512, 9.735], [9.745, 2.054, 2.988], [2.041, 1.907, 3.787], [3.82, 8.695, 6.803], [5.427, 3.434, 7.782], [1.094, 1.915, 0.896], [7.307, 5.718, 0.874], [3.173, 1.544, 6.646], [2.741, 8.56, 9.691], [9.145, 5.615, 8.548], [0.726, 3.188, 8.768], [0.838, 3.784, 5.903], [9.518, 7.734, 1.2], [2.43, 7.656, 1.999], [5.25, 8.39, 1.478], [10.23, 8.345, 5.872], [4.687, 9.797, 4.053], [4.056, 4.275, 5.117]]}}, "structure_relaxed_by_dft": {"cubic_cell_side_angstrom": 10.559, "positions_angstrom": {"In": [[7.02, 0.373, 1.54], [4.97, 0.099, 9.169], [3.529, 5.498, 10.306], [9.958, 0.97, 6.087], [7.685, 1.323, 8.355], [0.073, 5.0, 0.433]], "O": [[8.22, 4.361, 4.689], [3.6, 4.205, 1.359], [0.886, 1.46, 9.603], [5.288, 3.861, 3.571], [9.063, 5.932, 1.794], [9.147, 8.892, 10.111], [5.334, 8.714, 5.514], [1.5, 5.641, 1.713], [3.643, 9.489, 2.341], [3.304, 10.383, 10.446], [7.497, 6.504, 9.626], [7.872, 1.573, 3.042], [0.932, 9.95, 6.29], [6.832, 7.336, 7.026], [8.817, 9.74, 5.495], [5.819, 1.976, 8.93], [6.243, 9.615, 2.967], [1.815, 4.692, 9.329], [3.257, 6.219, 3.29], [0.974, 9.071, 9.084], [6.041, 9.496, 0.175], [2.649, 8.4, 5.054], [1.257, 2.182, 6.992], [0.803, 9.953, 3.756], [8.141, 1.179, 10.489], [7.379, 7.253, 4.434], [2.35, 3.788, 3.699], [10.417, 0.502, 1.576], [10.328, 3.179, 1.46], [9.536, 7.845, 7.622], [0.796, 8.499, 1.546], [8.28, 2.291, 6.445], [0.204, 2.188, 4.527], [7.198, 4.456, 7.332], [9.789, 4.54, 6.789], [6.992, 3.77, 1.307], [2.283, 5.091, 5.991], [2.508, 1.335, 1.99], [9.46, 0.334, 8.037], [10.414, 6.678, 9.727], [5.006, 1.196, 1.435], [9.502, 3.95, 9.508], [5.866, 6.569, 1.742], [4.629, 5.023, 8.632], [3.532, 7.42, 0.455], [4.426, 2.842, 6.291], [3.46, 10.446, 7.668], [5.173, 6.028, 5.329], [6.732, 9.92, 8.237], [9.059, 9.099, 2.503], [3.281, 7.459, 8.133], [2.991, 0.444, 4.81], [10.557, 6.922, 4.563]], "Si": [[1.866, 9.802, 4.968], [3.619, 0.303, 1.417], [6.173, 7.276, 5.546], [0.023, 9.666, 2.362], [2.651, 4.86, 2.541], [10.219, 8.143, 9.072], [8.342, 3.936, 6.277]], "Zn": [[8.963, 6.063, 3.834], [6.19, 6.027, 8.25], [5.175, 3.122, 1.71], [7.912, 9.038, 7.054], [8.519, 3.019, 0.414], [1.874, 6.577, 4.816], [9.872, 0.288, 10.073], [7.787, 9.169, 3.977], [7.118, 3.272, 3.486], [2.716, 5.654, 7.736], [1.487, 0.219, 8.214], [5.394, 5.815, 3.359], [7.229, 8.46, 9.642], [9.696, 2.058, 2.915], [2.023, 1.896, 3.769], [3.826, 8.635, 6.778], [5.407, 3.435, 7.774], [1.132, 1.929, 0.837], [7.28, 5.656, 0.868], [3.162, 1.548, 6.613], [2.714, 8.522, 9.682], [9.017, 5.593, 8.469], [0.667, 3.172, 8.643], [0.839, 3.777, 5.779], [9.47, 7.662, 1.165], [2.424, 7.644, 2.05], [5.242, 8.315, 1.502], [10.168, 8.275, 5.802], [4.643, 9.753, 4.048], [4.034, 4.276, 5.135]]}}, "run_times": ["melt and quench on the learned potential PET-MAD-S 1.6 (with VASP's single points, to correct its pressure), 6 runs (96 to 98 atoms): 2,541 to 5,254 s each on 16 vCPUs (AMD EPYC, Intel Xeon).", "r²SCAN+rVV10 relaxation in VASP, 6 runs (96 to 98 atoms): 849 to 2,242 s each on 16 vCPUs (AMD EPYC).", "r²SCAN response to a field in VASP, 4 runs (96 to 98 atoms): 3,257 to 3,889 s each on 16 vCPUs (AMD EPYC).", "r²SCAN+rVV10 force constants in VASP, 4 runs (96 to 98 atoms): 1,689 to 4,223 s each on 16 vCPUs (AMD EPYC, Intel Xeon).", "r²SCAN+rVV10 elastic constants in VASP, 6 runs (96 to 98 atoms): 2,342 to 4,250 s each on 16 vCPUs (AMD EPYC, Intel Xeon).", "HSE06 levels in VASP, 4 runs (96 to 98 atoms): 297 to 444 s each on 16 vCPUs (AMD EPYC, Intel Xeon).", "r²SCAN optical spectrum in VASP, 4 runs (96 to 98 atoms): 1,147 to 1,885 s each on 16 vCPUs (AMD EPYC, Intel Xeon).", "r²SCAN response to a field in VASP (again, by damped steps, as the Born charges had missed their sum rule) (98 atoms): 5,428 s on 16 vCPUs (AMD EPYC)."]}